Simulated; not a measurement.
{"film": "amorphous In–Ga oxide (In:Ga = 1:2)", "defect": "an oxygen vacancy", "method": "Plane-wave PAW DFT in VASP 6.6.1, with the potentials In_d, Ga_d_GW, Zn, O and H, at 450 eV, in a periodic amorphous cell of about 72 metal atoms, made self-consistent at the one k-point (¼, ¼, ¼). Each run begins with a rough one in PBEsol, which in a charged cell gives a BRMIX warning, as it starts from neutral atoms. Every run is a single point at a structure that r²SCAN relaxed in our DFT code, in a cell that a learned potential had quenched. A defect's structure is a minimum from a search about one site. It needn't be the lowest there, nor its charge the stable one. The cell has one defect for about 100 O, and a uniform background cancels any charge. Its O are matched to the perfect film's by the least movement, which also names any vacant site, and a distance from the defect is from the nearest of that site and its H. r²SCAN and LAK are meta-GGAs, and HSE06 is a screened hybrid. A quadrupole coupling, as NMR sees it, is C_Q = eQV_zz/h, where V_zz is the largest principal value in size of the electric field gradient at the nucleus, with the atoms at rest and no spin. η is that tensor's asymmetry, from 0 to 1, and near 1 the sign of C_Q means little. Q is 2.85783 for ²H, −25.58 for ¹⁷O, 772 for ¹¹⁵In, 107 for ⁷¹Ga and 122 for ⁶⁷Zn, in mb (Pyykkö, Mol. Phys. 116, 1328, 2018), the last good to 8%. The cores are frozen, so their polarisation is left out. The atoms described are any H, any hydroxyl's O, the nearest metal to any H on metal and, where electrons are trapped, the nearby metal or pair of metals whose spheres gain most s electrons in r²SCAN. Beside an H, those must also match the metals that hold the electrons in our DFT code. If that leaves no O or no metal, the most changed one is added, which is that within 4 Å whose 1s level the defect moves most, up or down. In, Ga and Zn count as bonded to O within 2.65, 2.35 and 2.5 Å, and to H within 2.45, 2.2 and 2.25, and H to O within 1.3.", "film's_making": "The film is modelled by 8 cubic, periodic and stoichiometric cells of 180 atoms, with no surface and no hydrogen of their own. A learned potential cooled each from a melt, at 10 K/ps from 1,900 to 700 K, at no pressure. r²SCAN relaxed the cells to zero pressure, though a cube keeps a shear stress of about 1 GPa, and aged them: it put a vacancy (neutral, and +2) or a proton at each O, or a hydride beside each metal atom, relaxed, undid that and relaxed again, and kept any form that was over 0.04 eV lower with no O–O or metal–metal bond. A wider search can still find lower ones. A sputtered or ALD film isn't made so, and its structure may differ.", "known_errors": "Against PySCF's r²SCAN with all electrons in 11 small molecules, the gradients at In, Ga and Zn were on average 10 to 12% too small with the usual potentials, and 2 to 4% with semicore ones, which free the next s and p shells. With either they were about 4% too small at O, and 3% too large at H. In four cells of amorphous InGaZnO₄, semicore potentials raised In's by 10%, Ga's by 9% and Zn's by 4%. No value here is corrected for that. In five defects' cells with the usual potentials, a cutoff of 600 eV or four k-points moved an element's in r²SCAN by under 1% on average. No larger cell was tried, and no second code has repeated a film.", "lab_check": "Against seven measured couplings of Zn, Ga and O in crystalline oxides and hydroxides, r²SCAN's median miss was 20%, which misses our bar of 15%, LAK's 20% and HSE06's 18%. r²SCAN's were 20 to 26% too small at three Ga, 43% at the one Zn, and up to 17% too large at three O. With semicore potentials, which we tried afterwards, its median miss was 18%. We found none at In or H, or in a film.", "series": "Quadrupole couplings: oxygen vacancies in amorphous In–Ga oxide (In:Ga = 1:2)", "cell": {"name": "cell 1, site 140", "atoms_with_no_defect": "In24 Ga48 O108", "side_Å": 13.02, "film's_density_g/cm³": 5.82}, "charge": "+2", "metals_about_the_vacant_site_in_the_perfect_film": "InGa2", "atoms_within_4_Å_of_the_defect_or_described_below,_by_their_numbers_in_this_cell,_xyz_in_Å": "the vacant site: 0.00 0.00 0.00; O 130: 1.04 -0.73 -0.78; In 22: 0.23 1.11 -1.53; Ga 24: -0.21 -2.02 -0.13; O 96: -1.77 1.03 -0.30; O 168: 0.17 0.11 2.11; Ga 69: -1.49 0.37 1.50; O 160: -1.86 -1.39 0.73; O 178: 0.72 -2.37 1.41; O 115: -1.67 -1.63 -2.10; O 125: 1.37 2.68 -0.94; In 8: -3.10 -0.61 -0.95; O 177: -1.27 1.03 -2.97; O 121: -0.31 2.65 2.14; In 5: 3.25 -0.94 -0.67; Ga 39: 0.85 1.50 3.09; Ga 37: 0.62 -1.51 3.15; O 111: 0.83 -1.18 -3.42; Ga 50: -0.99 -0.68 -3.57; Ga 44: -2.69 2.43 -1.20; O 133: 3.75 0.72 0.63; O 88: -0.59 -3.76 -0.70; In 0: 0.52 3.82 0.60; O 134: -2.79 1.18 2.45", "about_this_form": ["A wider search in r²SCAN has since found a lower form at this site and charge.", "The film doesn't go back once this defect is undone, so its changes include a lasting rearrangement."], "nuclei": [{"nucleus": "¹⁷O of atom 96", "is": "the most changed O within 4 Å", "neighbours_(and_how_many_O_each_metal_has)": "Ga at 1.91 Å (5 O), Ga at 1.93 Å (4 O), In at 2.21 Å (6 O), In at 2.35 Å (5 O)", "from_the_defect_Å": 2.06, "in_the_perfect_film": "Ga at 1.86 Å (6 O), Ga at 1.96 Å (6 O), In at 2.10 Å (6 O), Ga at 2.16 Å (5 O)", "moved_from_there_Å": 0.78, "in_the_perfect_film_in_r²SCAN": {"C_Q_MHz": 2.63, "η": 0.69}, "C_Q_MHz": {"r²SCAN": -3.07, "LAK": -2.98, "HSE06": -3.13}, "η": {"r²SCAN": 0.74, "LAK": 0.73, "HSE06": 0.77}}, {"nucleus": "⁷¹Ga of atom 69", "is": "the most changed metal within 4 Å", "neighbours": "O at 1.79, 1.80, 1.93 and 1.96 Å; nearest metal Ga at 3.05 Å", "from_the_defect_Å": 2.15, "in_the_perfect_film": "O at 1.86, 1.91, 1.96, 1.96, 2.15 and 2.20 Å; nearest metal Ga at 2.87 Å", "moved_from_there_Å": 0.31, "in_the_perfect_film_in_r²SCAN": {"C_Q_MHz": 29.0, "η": 0.13}, "C_Q_MHz": {"r²SCAN": 28.2, "LAK": 28.3, "HSE06": 29.1}, "η": {"r²SCAN": 0.89, "LAK": 0.9, "HSE06": 0.9}}], "other_atoms_within_4_Å": {"columns": "the atom (and its neighbours), its distance from the defect in Å, C_Q in MHz in the perfect film in r²SCAN, the same here in r²SCAN, LAK and HSE06, and η here in r²SCAN", "rows": ["O 130 (In2Ga, was In2Ga2) 1.49 3.10 7.75 7.38 7.96 0.11", "In 22 (5 O) 1.91 356 -305 -301 -325 0.95", "Ga 24 (4 O, was 5 O) 2.03 -13.6 -13.0 -13.1 -13.5 0.90", "O 168 (Ga3) 2.12 4.96 4.10 -3.79 4.29 0.96", "O 160 (In2Ga2) 2.43 -1.79 -1.40 -1.42 -1.38 0.59", "O 178 (InGa2) 2.85 4.64 5.71 5.41 5.92 0.30", "O 115 (In2Ga) 3.14 4.20 2.64 2.43 2.84 0.54", "O 125 (In2Ga) 3.16 5.34 5.71 5.23 6.01 0.09", "In 8 (6 O) 3.30 244 222 218 234 0.74", "O 177 (InGa, was InGa2) 3.39 4.57 5.49 5.20 5.69 0.23", "O 121 (In2Ga, was In2Ga2) 3.42 1.50 3.64 3.44 3.80 0.25", "In 5 (5 O) 3.44 267 -212 -209 -224 0.74", "Ga 39 (5 O) 3.54 -35.6 -27.2 -27.3 -28.1 0.92", "Ga 37 (6 O, was 5 O) 3.55 14.0 -7.8 -7.9 -8.0 0.62", "O 111 (Ga3, was InGa3) 3.71 -2.91 6.53 6.17 6.68 0.45", "Ga 50 (4 O) 3.76 -15.6 -19.9 -19.9 -20.8 0.57", "Ga 44 (5 O, was 6 O) 3.82 -26.7 -20.6 -20.9 -21.4 0.87", "O 133 (InGa2) 3.87 5.33 5.76 5.32 6.02 0.40", "O 88 (In2Ga) 3.87 5.22 5.07 4.69 5.33 0.69", "In 0 (5 O) 3.90 275 263 260 277 0.13", "O 134 (InGa2) 3.90 4.59 5.78 5.47 5.98 0.36"]}, "run_times": ["r²SCAN ground state, with core levels and field gradients, in VASP, 2 runs (179 to 180 atoms): 533 to 556 s each on 16 vCPUs (AMD EPYC).", "LAK ground state, with core levels and field gradients, in VASP (179 atoms): 902 s on 16 vCPUs (Intel Xeon).", "HSE06 ground state, with core levels and field gradients, in VASP (179 atoms): 3,558 s on 16 vCPUs (AMD EPYC)."]}